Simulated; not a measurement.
{"formula": "Cs2AgInBr6", "space_group": "Fm-3m", "property": "electric field gradients and quadrupole couplings", "method": {"name": "r²SCAN+rVV10", "program": "dft", "known_error": "In our tests on 74 crystals, 83 quadrupole couplings of various elements lay typically 10% from the measured ones, and within 25% four times in five, though small ones can be far off."}, "notes": ["The gradients are for atoms at rest. Vzz is the tensor's principal value of largest size. A coupling is the size of eQVzz/h, for the isotope's tabulated quadrupole moment Q (Stone, IAEA, INDC(NDS)-0833, 2021).", "Spin–orbit coupling is left out, which can move the gradients at and beside In. In our tests it moved some heavy elements' by next to nothing, and Bi's in Bi₂Se₃ by over half.", "The remaining notes are on the crystal's structure and ground state.", "r²SCAN+rVV10 puts Cu's and Ag's filled d levels too high, so such a compound's gap is typically 1 to 2 eV too narrow, and can close."], "structure": {"cell": {"a": 10.959}, "sites": [["Cs", "8c", 0.25, 0.25, 0.25], ["Ag", "4a", 0, 0, 0], ["In", "4b", 0.5, 0.5, 0.5], ["Br", "24e", 0.255, 0, 0]], "relaxed_in": "r²SCAN+rVV10", "starting_structure": "a calculated one from the Materials Project"}, "values": {"sites": {"Cs": {"Vzz_1e21_V_per_m2": 0.0}, "Ag": {"Vzz_1e21_V_per_m2": 0.0}, "In": {"Vzz_1e21_V_per_m2": 0.0}, "Br": {"Vzz_1e21_V_per_m2": 31.2, "asymmetry": 0.0, "Vzz_axis": "along ⟨100⟩ (along its bonds to Ag and In)", "isotope": "79Br", "quadrupole_coupling_size_MHz": 233, "highest_NQR_line_MHz": 116}}}, "ground_state": {"method": "r²SCAN+rVV10", "program": "dft", "energy_above_hull_meV_per_atom": 0, "magnetic_order": "none"}, "notes_on_the_results": {"notes": ["Among the atoms of Br, Vzz lies along 3 different directions.", "By Löwdin's projections, Br's p orbital along the axis of Vzz holds 1.64 electrons, and the two across it 1.88 each on average. These counts move charge from anions to cations, so they compare only between sites with like neighbours, and to about 0.03 electron. In our tests such counts followed large changes of a gradient, but not always those of about 10%."]}, "run_times": {"this_property": ["r²SCAN+rVV10 single point with electric field gradients (10 atoms, 5×5×5 k-mesh): 15 s on 4 vCPUs (Intel Xeon).", "r²SCAN+rVV10 single point (10 atoms, 5×5×5 k-mesh): 16 s on 4 vCPUs (Intel Xeon).", "Together these used 2.1 vCPU-minutes."]}}